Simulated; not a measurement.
{"formula": "SrClF", "space_group": "P4/nmm", "property": "refractive index and optical absorption", "method": {"name": "r²SCAN by independent particles, moved to HSE06's gap, without excitons, local fields, phonons or spin–orbit coupling", "program": "dft", "known_error": "In our tests on 54 crystals with direct gaps over 1.2 eV, it missed the refractive index measured below the gap by 3% on average, while Abbe numbers were about a quarter too high, and absorption near the edge was often only half the measured."}, "notes": ["The onsets rest on HSE06's gap, which is too narrow in such halides, and leave out excitons, which lower a real edge and so take back part of that error. In our tests on five, that gap lay from 1.5 eV under the measured edge of absorption to 0.3 above it.", "The remaining notes are on the crystal's structure and ground state.", "The gap of a halide in r²SCAN is typically 25 to 35% too narrow, by our tests."], "structure": {"origin_choice": 2, "cell": {"a": 4.124, "c": 6.98}, "sites": [["Sr", "2c", 0.25, 0.25, 0.2002], ["Cl", "2c", 0.25, 0.25, 0.6453], ["F", "2a", 0.75, 0.25, 0]], "relaxed_in": "r²SCAN", "starting_structure": "a measured one from the Crystallography Open Database"}, "values": {"refractive_index_at_long_wavelengths": 1.67, "electronic_permittivity": 2.78, "refractive_index_at_589_nm": 1.68, "refractive_index_at_589_nm_by_polarisation": {"across c": 1.69, "along c": 1.67}, "birefringence_at_long_wavelengths": 0.015, "birefringence_at_589_nm": 0.016, "abbe_number": 61, "onset_of_direct_absorption_at_1_per_μm_eV": 7.89, "onset_above_band_gap_eV": 0.52, "onset_of_direct_absorption_at_10_per_μm_eV": 8.31, "direct_absorption_at_589_nm_per_μm": 0, "efficiency_of_an_ideal_solar_cell_0.5_μm_thick_by_direct_absorption_percent": 0.0}, "measured": ["The measured refractive index is 1.63, for light polarised along c, on a powder (Swanson et al., NBS Monograph 25, Section 10, 1972).", "The measured refractive index is 1.644, for light polarised in the basal plane, on a powder (Swanson et al., NBS Monograph 25, Section 10, 1972).", "An index that is measured with visible or near-infrared light lies above its long-wavelength limit, and the more so the nearer the light is to the gap.", "Measured: electronic permittivity 2.645 (along c).", "Measured: electronic permittivity 2.71 (in the basal plane).", "Measured: refractive index 1.627 (at 589 nm, least principal value).", "Measured: refractive index 1.651 (tetragonal, at 589 nm, in the basal plane).", "Measured: refractive index 1.627 (tetragonal, at 589 nm, along c).", "Measured: refractive index 1.651 (at 589 nm, middle principal value)."], "ground_state": {"method": "r²SCAN", "program": "dft", "energy_above_hull_meV_per_atom": 0, "magnetic_order": "none"}, "notes_on_the_results": {"notes": ["Every transition is moved up by 0.85 eV, which makes the least direct gap 7.36 eV, as in HSE06. That is also its band gap.", "The transition across r²SCAN's least direct gap, at Γ, is forbidden or nearly so: its Kane energy 2|p|²/m is under 0.01 eV. The first transition at that point whose mean Kane energy is 1 eV or more lies 0.53 eV higher.", "Direct absorption that is under 1 per μm, but can still matter in a thick piece, begins at the least direct gap of 7.36 eV.", "The polarisations' onsets lie close together: their spread, from where one reaches 1 per μm to where all do, is 0.01 eV.", "Up to 14 eV, the mean ε₂, smoothed, has a peak of 6.3 at 9.6 eV."]}, "run_times": {"this_property": ["HSE06 single point with band energies (6 atoms, 75 k-points, bands at 5 k-points): 11 s on 16 vCPUs (AMD EPYC).", "r²SCAN single point with independent-particle optics, 2 runs (6 atoms, 128 k-points): 7 s (1 k-point for the optics, 28 empty bands) and 43 s (38 empty bands) on 4 vCPUs (AMD EPYC).", "Together these used 6.3 vCPU-minutes."]}}